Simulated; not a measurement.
{"formula": "Mg2HgZnS4", "space_group": "I-42m", "property": "point defect", "of": {"defect": "N on S's site"}, "method": {"name": "DD-RSH-CAM supercell at one k-point, with the atoms held where r²SCAN left them after a search in PBEsol, and corrected for its size", "program": "VASP 6.6.1, with our DFT code for the band gap and the permittivities, and pydefect 0.10.1 for the correction", "known_error": "Four deep acceptors' levels were 0.4 to 1.2 eV deeper than measured."}, "notes": ["Charges from +3 to −1 were calculated, in a supercell of 48 atoms whose images lie 10.6 Å apart. There, at one mean-value k-point, away from Γ, VASP relaxed 18 defect structures with PBEsol, and then, with r²SCAN, the best at each charge that the defect held. A relaxation stops, often at its first step in the second functional, once it is predicted to gain under 4 meV more in the first or 8 meV in the second, and that gain is counted. One that runs out of steps may have up to 50 meV left. The size correction (after Kumagai and Oba) uses a static permittivity of 9.2 to 9.3 by axis.", "Each charge's spin was chosen at a k-point that splits degenerate levels, and in PBEsol unless another came close there, so a higher one may be the true one. Only the nearest neighbours are listed, so longer bonds may be left out.", "The remaining notes are on the crystal's structure and ground state.", "The gap in r²SCAN is typically 20 to 30% too narrow, by our tests."], "caution": "Some of these results are doubtful; see the notes after them.", "values": {"host_band_gap_eV": 3.52, "stable_charges": [3, 2, 1, -1], "transition_levels": [{"charges": "+3/+2", "above_valence_band_eV": 0.11, "below_conduction_band_eV": 3.41}, {"charges": "+2/+1", "above_valence_band_eV": 0.91, "below_conduction_band_eV": 2.61}, {"charges": "+1/-1", "above_valence_band_eV": 1.53, "below_conduction_band_eV": 1.99}]}, "structure": {"cell": {"a": 5.691, "c": 11.155}, "sites": [["Mg", "4d", 0, 0.5, 0.25], ["Hg", "2a", 0, 0, 0], ["Zn", "2b", 0, 0, 0.5], ["S", "8i", 0.2326, 0.2326, 0.374]], "relaxed_in": "r²SCAN", "starting_structure": "a calculated one from the Alexandria database"}, "ground_state": {"method": "r²SCAN", "program": "our DFT code", "energy_above_hull_meV_per_atom": 29, "magnetic_order": "none"}, "notes_on_the_results": {"notes": ["VASP then ran DD-RSH-CAM on six of the defect's structures and on the perfect cell, with the atoms held. Those are the states that were stable in r²SCAN or might become so, and the hybrid hasn't tested any other charge. The valence-band top is the perfect cell's highest level, moved by r²SCAN's step from its k-point to the true top, and the gap of 3.5 eV is DD-RSH-CAM's by our DFT code. These values leave out spin–orbit coupling, which hardly changes the ground state's gap. DD-RSH-CAM's share of exact exchange falls from 100% at short range to 20% at long range, which is the inverse of the crystal's electronic permittivity, and is half way between at 0.4 Å.", "As the Fermi level rises through the gap, the defect's charge goes from +3 to +2, then +1, then −1. (+3/+2) lies 0.11 eV above the valence-band top and 3.41 eV below the conduction-band bottom. (+2/+1) lies 0.91 eV above the valence-band top and 2.61 eV below the conduction-band bottom. (+1/−1) lies 1.53 eV above the valence-band top and 1.99 eV below the conduction-band bottom. It takes more than one electron at once (negative U), and there the charge 0 lies 0.46 eV higher.", "Counting from the valence-band top, the study from r²SCAN's energies, in HSE06's gap of 2.8 eV, has (+2/+1) at 0.37 eV; (+1/−1) at 0.93 eV. That puts (+2/+1) 2.42 eV and (+1/−1) 1.86 eV below HSE06's conduction-band bottom.", "At a charge of −1, it has 1 Zn at 1.96 Å, 2 Mg at 2.03 Å and 1 Hg at 2.19 Å, where S had 1 Zn at 2.34 Å, 2 Mg at 2.45 Å and 1 Hg at 2.57 Å. At a charge of +1, it has 1 S at 1.82 Å, 1 Zn at 2.00 Å and 2 Mg at 2.09 Å, where S had 1 Zn at 2.34 Å, 2 Mg at 2.45 Å and 1 Hg at 2.57 Å (of which 1 Hg is now 4.22 Å away), and lies 1.1 Å off the site, and one S atom has moved 1.0 Å towards the defect's site. At a charge of +2, with one unpaired electron and 92% of the atoms' spin on one N and one S, it has 1 S at 1.68 Å, 1 Zn at 2.11 Å and 2 Mg at 2.17 to 2.19 Å, where S had 1 Zn at 2.34 Å, 2 Mg at 2.45 Å and 1 Hg at 2.57 Å (of which 1 Hg is now 4.30 Å away), and lies 1.1 Å off the site, and one S atom has moved 1.2 Å towards the defect's site. At a charge of +3, with two unpaired electrons and 86% of the atoms' spin on one S and one N, it has 1 S at 1.60 Å, 1 Zn at 2.13 Å and 2 Mg at 2.26 to 2.31 Å, where S had 1 Zn at 2.34 Å, 2 Mg at 2.45 Å and 1 Hg at 2.57 Å (of which 1 Hg is now 4.19 Å away), and lies 1.0 Å off the site, and one S atom has moved 1.4 Å towards the defect's site.", "At a charge of +3, DD-RSH-CAM leaves a force of 2.2 eV/Å, net of any in the perfect cell, on an atom, so that state might gain up to some tenths of an eV by relaxing.", "That near the valence-band top, and at so high a charge, (+3/+2) may not lie in the gap at all, given the error of the correction for the cell's size."]}, "run_times": {"this_property": ["Our DFT code, r²SCAN DFPT permittivity and Born charges with their ground state (8 atoms, 75 k-points, further k-points of its own for the field's response): 35 s on 4 vCPUs (AMD EPYC).", "Our DFT code, RPA@r²SCAN dielectric matrix at one q-point with its ground state (8 atoms, 4 k-points, 754 empty bands, 150 eV screening cutoff): 17 s on 16 vCPUs (AMD EPYC).", "Our DFT code, DD-RSH-CAM single point (8 atoms, 75 k-points): 33 s on 16 vCPUs (AMD EPYC).", "Our DFT code, r²SCAN single point (8 atoms, 75 k-points): 4 s on 4 vCPUs (AMD EPYC).", "Our DFT code, HSE06 single point (8 atoms, 75 k-points): 25 s on 16 vCPUs (AMD EPYC).", "Our DFT code, r²SCAN single point with band energies (8 atoms, 5×5×5 k-mesh, bands at 4 k-points): 6 s on 4 vCPUs (AMD EPYC).", "Our DFT code, r²SCAN DFPT Γ-point phonons, permittivity and Born charges with their ground state (8 atoms, 75 k-points, further k-points of its own for the field's response): 23 s on 16 vCPUs (AMD EPYC).", "pydefect, finite-size charge corrections, 30 runs: 2 to 4 s each on 4 vCPUs, summing to 80 s.", "Its runs, timed or not, include those on the perfect crystal, and the semilocal search for the defect's structures."]}}